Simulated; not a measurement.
{"material": "Fm-3m TaC(100) on R-3m PtCoO₂(11-20)", "family": "joints between two conductors", "design": {"substrate": "PtCoO2", "film": "TaC", "fit": 1}, "method": "One abrupt interface between two stoichiometric slabs in vacuum, at 0 K, with the film strained to the substrate. Indices are on the axes of each space group's standard setting. Each crystal was relaxed beforehand in r²SCAN+rVV10 in VASP. The learned potential PET-MAD ranked its faces and endings, and with D3 chose the arrangement, and but for magnetic metals and some other magnets set the film's thinning and inner displacements and each slab's far face, which DFT holds as they are. r²SCAN+rVV10 in our DFT code (PAW, 480 eV, dipole correction) relaxed up to 6 Å on each side of the interface, and the same atoms of each slab alone, for up to three pairs of endings. The values are those of the pair with the highest work of separation less the cost of its two cuts, which is the potential's less what the bare slabs gain in DFT.", "check_against_measurements": {"summary": "The works were compared with published values for 30 pairs. The 6 pairs of solid elements, whose values rest on estimated surface energies, were 0.27 J/m² off (root mean square), but the 24 of a metal on a carbide, nitride or boride, mostly measured as liquid drops and then raised by 28% (the median by which the solid metals' calculated surface energies exceed their liquids' measured surface tensions), were 1.3 J/m² too high on average, and their differences hardly beat predicting none (1.15 against 1.26 J/m²). The work functions of 41 faces, nearly all of elements, were 0.31 eV off, and 0.11 eV too low on average. Works between other compounds, and the distance, are unchecked. About a fifth of the library was added after this comparison: most of its magnets, ordered alloys and semimetals, every crystal of over 24 atoms, and those with Pr, Nd or a noble gas.", "properties": {"work of separation": {"bar": "missed, with an error in a change of 1.18 J/m², against a bar of 0.45 and 1.44 for predicting no change", "least_change_taken_as_resolved": "1.45 J/m²"}, "contact potential": {"bar": "missed, with an error in a change of 0.41 eV, against a bar of 0.30 and 0.82 for predicting no change", "least_change_taken_as_resolved": "0.45 eV"}}}, "warnings": ["Nothing tests how far the two crystals would react in time, or whether this interface could be grown. Other faces, endings or oxygen contents can give very different values."], "substrate": {"formula": "PtCoO2", "space_group": "R-3m", "lattice_lengths_A": [2.815, 2.815, 17.819], "face": "(11-20)", "cells_in_the_ending": 1, "outer_planes_before_relaxing": "PtCoO₂, PtCoO₂ at 1.4 Å, PtCoO₂ at 2.8 Å", "on_the_relaxed_bare_face": "each element's outermost atom lies at a depth of 0.0 Å for O, 0.1 Å for Co and 0.2 Å for Pt", "bare_work_function_eV": 4.86}, "film": {"formula": "TaC", "space_group": "Fm-3m", "lattice_lengths_A": [4.455, 4.455, 4.455], "face": "(100)", "cells_in_the_ending": 1, "outer_planes_before_relaxing": "TaC, TaC at 2.2 Å", "on_the_relaxed_bare_face": "each element's outermost atom lies at a depth of 0.0 Å for C and 0.2 Å for Ta", "note": "The lattice lengths are the unstrained crystal's, and the bare levels the strained film's.", "bare_work_function_eV": 3.65}, "fit": "6 cells of TaC(100) on 2 of PtCoO₂(11-20), with [01-1] along [1-10-1], in 57.9 Å² and 144 atoms; the film is strained by +1.5% and −4.2% in the plane and +0.5% along its normal", "values": {"work_of_separation_J_per_m2": 2.32, "shortest_distance_across_A": 2.13, "contact_potential_eV": -1.21}, "standard_errors": {}, "definitions": {"work_of_separation_J_per_m2": "The energy to part the interface into two relaxed slabs, with the film still strained.", "shortest_distance_across_A": "The shortest distance between an atom of the substrate and one of the film.", "contact_potential_eV": "The film's work function less the substrate's, on the bare faces that join."}, "search": ["the learned potential PET-MAD, with D3's dispersion, relaxed 32 placings, and has a work of separation of 2.23 J/m² for this one", "PtCoO₂ ends, before relaxing and in one cell of its face, in PtCoO₂, PtCoO₂ at 1.4 Å, PtCoO₂ at 2.8 Å", "TaC ends, before relaxing and in one cell of its face, in TaC, TaC at 2.2 Å"], "other_endings": [], "bonding": "shortest distance across 2.13 Å (Ta–O, the film's atom first); contacts within 1.17 times their covalent radii and 0.7 Å of both atoms' shortest: Ta–O 6.9 per nm² at 2.13–2.19 Å, C–Pt 1.7 per nm² at 2.17 Å, C–Co 3.5 per nm² at 2.18 Å, Ta–Co 6.9 per nm² at 2.45–2.72 Å, Ta–Pt 1.7 per nm² at 2.57 Å", "structure": {"cell_A": [[1.625, 5.94, 0.0], [-9.753, 0.0, 0.0], [0.0, 0.0, 38.4]], "symbols": "Co Pt O O Co Pt O O Co Pt O O Co Pt O O Co Pt O O Co Pt O O Co Pt O O Co Pt O O Co Pt O O Co Pt O O Co Pt O O Co Pt O O Co Pt O O Co Pt O O Co Pt O O Co Pt O O Co Pt O O Co Pt O O Ta C Ta C Ta C Ta C Ta C Ta C Ta C Ta C Ta C Ta C Ta C Ta C Ta C Ta C Ta C Ta C Ta C Ta C Ta C Ta C Ta C Ta C Ta C Ta C Ta C Ta C Ta C Ta C Ta C Ta C Ta C Ta C Ta C Ta C Ta C Ta C", "substrate_atoms": 72, "positions_from_the_learned_potential_A": [[-4.88, 0.0, 6.94], [-1.62, 2.97, 7.06], [-1.7, 4.93, 6.89], [-1.55, 1.01, 6.89], [-0.81, 5.94, 8.2], [-4.06, 2.97, 8.24], [0.78, 4.96, 8.25], [-4.03, 0.98, 8.25], [-4.88, 0.0, 9.66], [-1.62, 2.97, 9.72], [-1.63, 4.98, 9.67], [-1.62, 0.96, 9.67], [-2.44, 0.0, 11.06], [-4.06, 2.97, 11.09], [0.81, 4.98, 11.06], [-4.06, 0.96, 11.06], [-4.88, 0.0, 12.46], [-1.63, 2.97, 12.46], [-1.63, 4.97, 12.46], [-1.63, 0.97, 12.46], [-0.81, 5.94, 13.84], [-4.09, 2.96, 13.86], [0.83, 4.98, 13.87], [-4.08, 0.96, 13.88], [-3.28, 5.92, 15.29], [-1.63, 2.97, 15.13], [-1.64, 4.96, 15.21], [-1.61, 0.98, 15.21], [-0.81, 5.94, 16.59], [-4.08, 2.94, 16.66], [0.81, 5.01, 16.68], [-4.06, 0.93, 16.68], [-3.05, 5.79, 18.2], [-1.63, 2.97, 17.81], [-1.43, 4.92, 17.99], [-1.82, 1.01, 17.99], [-0.0, 0.0, 6.94], [-6.5, 2.97, 7.06], [-6.58, 4.93, 6.89], [-6.43, 1.01, 6.89], [-5.69, 5.94, 8.2], [-8.94, 2.97, 8.24], [-4.09, 4.96, 8.25], [-8.91, 0.98, 8.25], [-9.75, 0.0, 9.66], [-6.5, 2.97, 9.72], [-6.5, 4.98, 9.67], [-6.5, 0.96, 9.67], [-7.31, 0.0, 11.06], [-8.94, 2.97, 11.09], [-4.06, 4.98, 11.06], [-8.94, 0.96, 11.06], [-9.75, 0.0, 12.46], [-6.5, 2.97, 12.46], [-6.5, 4.97, 12.46], [-6.5, 0.97, 12.46], [-5.69, 5.94, 13.9], [-8.91, 2.98, 13.86], [-4.08, 4.97, 13.87], [-8.93, 0.97, 13.87], [-9.73, 0.02, 15.29], [-6.5, 2.97, 15.33], [-6.48, 4.99, 15.35], [-6.52, 0.95, 15.36], [-5.69, 5.94, 16.83], [-8.92, 2.99, 16.66], [-4.08, 4.92, 16.72], [-8.93, 1.02, 16.72], [-0.2, 0.15, 18.2], [-6.5, 2.97, 18.08], [-6.76, 5.0, 18.2], [-6.24, 0.94, 18.2], [-6.5, 2.96, 31.27], [-4.6, 3.95, 31.51], [-5.42, 0.97, 29.12], [-6.5, 2.95, 29.21], [-6.5, 2.95, 26.95], [-8.4, 1.96, 26.95], [-5.41, 0.97, 24.71], [-6.5, 2.96, 24.74], [-6.5, 2.96, 22.57], [-5.42, 0.99, 22.45], [-5.48, 1.0, 20.22], [-6.5, 2.96, 20.22], [-5.69, 5.93, 31.27], [-5.42, 0.98, 31.51], [-4.61, 3.94, 29.12], [-5.69, 5.92, 29.21], [-5.69, 5.92, 26.95], [-7.59, 4.93, 26.95], [-4.6, 3.95, 24.69], [-5.69, 5.93, 24.78], [-5.69, 5.93, 22.59], [-4.6, 3.94, 22.46], [-4.57, 3.93, 20.39], [-5.69, 5.93, 20.42], [0.27, 3.95, 31.27], [-7.58, 4.94, 31.51], [-8.4, 1.96, 29.12], [0.27, 3.94, 29.21], [0.27, 3.94, 26.95], [-1.63, 2.95, 26.95], [-8.41, 1.96, 24.69], [0.27, 3.94, 24.73], [0.24, 4.01, 22.51], [-8.41, 1.97, 22.46], [-8.44, 2.0, 20.38], [0.28, 3.94, 20.23], [-0.54, 0.98, 31.27], [-8.4, 1.97, 31.51], [-7.59, 4.93, 29.12], [-0.54, 0.97, 29.21], [-0.54, 0.97, 26.95], [-0.81, 5.92, 26.95], [-7.6, 4.95, 24.71], [-0.55, 0.98, 24.71], [-0.55, 0.92, 22.49], [-7.58, 4.92, 22.45], [-7.53, 4.92, 20.22], [-0.5, 0.95, 20.14], [-2.71, 4.94, 31.27], [-0.81, 5.93, 31.51], [-1.63, 2.95, 29.12], [-2.71, 4.93, 29.21], [-2.71, 4.93, 26.95], [-4.61, 3.94, 26.95], [-1.63, 2.96, 24.69], [-2.71, 4.94, 24.71], [-2.7, 4.99, 22.48], [-1.63, 2.96, 22.49], [-1.63, 2.96, 20.38], [-2.75, 4.97, 20.14], [-3.52, 1.97, 31.27], [-1.62, 2.96, 31.51], [-0.81, 5.92, 29.12], [-3.52, 1.96, 29.21], [-3.52, 1.96, 26.95], [-5.42, 0.97, 26.95], [-0.81, 5.92, 24.72], [-3.52, 1.96, 24.73], [-3.49, 1.9, 22.51], [-0.81, 5.93, 22.37], [-0.82, 5.93, 19.79], [-3.53, 1.98, 20.23]], "relaxed_positions_A": [[-4.88, 0.0, 6.94], [-1.62, 2.97, 7.06], [-1.7, 4.93, 6.89], [-1.55, 1.01, 6.89], [-0.81, 5.94, 8.2], [-4.06, 2.97, 8.24], [0.78, 4.96, 8.25], [-4.03, 0.98, 8.25], [-4.88, 0.0, 9.66], [-1.62, 2.97, 9.72], [-1.63, 4.98, 9.67], [-1.62, 0.96, 9.67], [-2.44, 0.0, 11.06], [-4.06, 2.97, 11.09], [0.81, 4.98, 11.06], [-4.06, 0.96, 11.06], [-4.88, 0.0, 12.46], [-1.63, 2.97, 12.46], [-1.63, 4.97, 12.46], [-1.63, 0.97, 12.46], [-0.81, 5.94, 13.85], [-4.09, 2.96, 13.87], [0.83, 4.97, 13.88], [-4.08, 0.97, 13.88], [-3.27, 5.92, 15.3], [-1.63, 2.97, 15.16], [-1.64, 4.96, 15.21], [-1.61, 0.98, 15.21], [-0.81, 5.94, 16.6], [-4.08, 2.95, 16.65], [0.82, 5.0, 16.69], [-4.07, 0.94, 16.69], [-3.05, 5.81, 18.21], [-1.63, 2.97, 17.84], [-1.44, 4.93, 18.0], [-1.81, 1.01, 18.0], [-0.0, 0.0, 6.94], [-6.5, 2.97, 7.06], [-6.58, 4.93, 6.89], [-6.43, 1.01, 6.89], [-5.69, 5.94, 8.2], [-8.94, 2.97, 8.24], [-4.09, 4.96, 8.25], [-8.91, 0.98, 8.25], [-9.75, 0.0, 9.66], [-6.5, 2.97, 9.72], [-6.5, 4.98, 9.67], [-6.5, 0.96, 9.67], [-7.31, 0.0, 11.06], [-8.94, 2.97, 11.09], [-4.06, 4.98, 11.06], [-8.94, 0.96, 11.06], [-9.75, 0.0, 12.46], [-6.5, 2.97, 12.46], [-6.5, 4.97, 12.46], [-6.5, 0.97, 12.46], [-5.69, 5.94, 13.9], [-8.91, 2.98, 13.87], [-4.08, 4.97, 13.87], [-8.93, 0.97, 13.87], [-9.73, 0.02, 15.3], [-6.5, 2.97, 15.34], [-6.49, 4.99, 15.35], [-6.52, 0.95, 15.35], [-5.69, 5.94, 16.82], [-8.92, 2.99, 16.65], [-4.08, 4.93, 16.7], [-8.93, 1.01, 16.7], [-0.2, 0.13, 18.21], [-6.5, 2.97, 18.1], [-6.75, 4.99, 18.2], [-6.26, 0.95, 18.2], [-6.5, 2.97, 31.34], [-4.61, 3.96, 31.57], [-5.42, 0.99, 29.19], [-6.5, 2.97, 29.27], [-6.5, 2.97, 27.01], [-8.4, 1.98, 27.01], [-5.43, 1.0, 24.77], [-6.5, 2.97, 24.8], [-6.5, 2.97, 22.6], [-5.41, 0.99, 22.5], [-5.45, 1.01, 20.24], [-6.5, 2.97, 20.27], [-5.69, 5.94, 31.34], [-5.42, 0.99, 31.57], [-4.61, 3.96, 29.19], [-5.69, 5.94, 29.27], [-5.69, 5.94, 27.01], [-7.59, 4.95, 27.01], [-4.6, 3.97, 24.72], [-5.69, 5.94, 24.82], [-5.69, 5.94, 22.59], [-4.6, 3.96, 22.5], [-4.59, 3.95, 20.41], [-5.69, 5.94, 20.45], [0.27, 3.96, 31.34], [-7.58, 4.95, 31.57], [-8.4, 1.98, 29.19], [0.27, 3.96, 29.27], [0.27, 3.96, 27.01], [-1.63, 2.97, 27.01], [-8.4, 1.97, 24.72], [0.27, 3.97, 24.8], [0.25, 4.0, 22.55], [-8.41, 1.98, 22.5], [-8.42, 1.98, 20.41], [0.27, 3.96, 20.33], [-0.54, 0.99, 31.34], [-8.4, 1.98, 31.57], [-7.59, 4.95, 29.19], [-0.54, 0.99, 29.27], [-0.54, 0.99, 27.01], [-0.81, 5.94, 27.01], [-7.58, 4.93, 24.77], [-0.54, 0.98, 24.78], [-0.56, 0.96, 22.54], [-7.59, 4.95, 22.5], [-7.55, 4.93, 20.24], [-0.52, 0.97, 20.2], [-2.71, 4.95, 31.34], [-0.81, 5.94, 31.57], [-1.63, 2.97, 29.19], [-2.71, 4.95, 29.27], [-2.71, 4.95, 27.01], [-4.61, 3.96, 27.01], [-1.63, 2.97, 24.72], [-2.71, 4.95, 24.78], [-2.69, 4.98, 22.54], [-1.63, 2.97, 22.55], [-1.63, 2.97, 20.41], [-2.73, 4.97, 20.2], [-3.52, 1.98, 31.34], [-1.62, 2.97, 31.57], [-0.81, 5.94, 29.19], [-3.52, 1.98, 29.27], [-3.52, 1.98, 27.01], [-5.42, 0.99, 27.01], [-0.81, 5.94, 24.79], [-3.52, 1.97, 24.8], [-3.51, 1.94, 22.55], [-0.81, 5.94, 22.46], [-0.81, 5.94, 19.76], [-3.53, 1.98, 20.33]], "largest_force_eV_per_A": 0.051}, "run_times": ["structure search with the learned potential PET-MAD and D3 (144 atoms): 357 s on 16 vCPUs (AMD EPYC).", "r²SCAN+rVV10 relaxation of a slab in our DFT code, 3 runs (72 to 144 atoms): 48 to 656 s each on 16 vCPUs (AMD EPYC).", "r²SCAN+rVV10 single point of a slab in our DFT code, 3 runs (72 to 144 atoms): 27 to 413 s each on 16 vCPUs (AMD EPYC)."]}